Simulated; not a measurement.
{"formula": "Rh3Bi", "space_group": "Pm-3m", "property": "relaxed structure and formation energy", "method": {"name": "r²SCAN", "program": "dft", "known_error": "On compounds other than oxides and halides in our tests, it missed measured formation enthalpies by 0.06 eV per atom and volumes by 1.6% on average. Its competing phases and elements may have used any of our builds. Put on one zero, their energies agreed within 0.13 meV per atom in nine of ten, but about one magnetic run in fifty ended in another state."}, "notes": ["A learned potential took the relaxation's first steps, and DFT finished it. No distortion of lower symmetry was looked for, except any that an order of spins or orbitals brings, so the crystal may be unstable against one.", "The values with spin–orbit coupling rest on a further run, with no atom moved. All the others leave it out. In our tests on four compounds of Pb, formation energies lay 0.12 eV per atom below measured enthalpies on average without the coupling, and 0.03 below with it.", "The hull is built from a list of measured and predicted phases of these elements, in the same method. Most of those were relaxed by a learned potential and then loosely by DFT, which in a few left the potential's cell as it was.", "In our tests the cohesive energies of 22 transition metals missed by 0.4 eV per atom on average, and a compound carries its elements' errors in proportion.", "Without spin–orbit coupling, which lowers free atoms of Tl, Pb, Bi and Po, the cohesive energy is too high.", "The states at the Fermi level are averaged over about 0.1 eV.", "The formation energy is relative to fcc Rh and rhombohedral Bi.", "Our list of phases has no other structure of this formula, so none was compared."], "structure": {"cell": {"a": 4.001}, "sites": [["Rh", "3c", 0, 0.5, 0.5], ["Bi", "1a", 0, 0, 0]], "relaxed_in": "r²SCAN", "before_relaxation": {"source": "a calculated one from the Alexandria database", "space_group": "Pm-3m", "cell": {"a": 4.04}, "sites": [["Rh", "3c", 0, 0.5, 0.5], ["Bi", "1a", 0, 0, 0]]}}, "values": {"formation_energy_eV_per_atom": -0.007, "energy_above_hull_meV_per_atom": 89, "cohesive_energy_eV_per_atom": 4.66, "band_gap_eV": 0.0, "states_at_fermi_level_per_eV_per_atom": 0.41, "unenhanced_sommerfeld_coefficient_mJ_per_K2_per_mol_of_atoms": 0.96, "density_g_per_cm3": 13.43, "volume_Å3_per_atom": 16.01, "magnetic_order": "none", "formation_energy_with_spin_orbit_eV_per_atom": 0.057, "band_gap_with_spin_orbit_eV": 0.0, "states_at_fermi_level_with_spin_orbit_per_eV_per_atom": 0.42, "dimensions_of_bonding": 3, "is_polar": false, "nearest_neighbours_Å": {"Rh–Bi": 2.83, "Rh–Rh": 2.83}, "neighbours": {"Rh": "8 Rh at 2.83 Å and 4 Bi at 2.83 Å [cuboctahedron]", "Bi": "12 Rh at 2.83 Å [cuboctahedron]"}, "lowest_mixture_of_other_formulas": [{"formula": "RhBi", "space_group": "P6_3/mmc", "share_of_atoms": 0.5, "formation_energy_eV_per_atom": -0.192, "structure_is_from": "the Materials Project"}, {"formula": "Rh", "share_of_atoms": 0.5}], "energy_above_that_mixture_meV_per_atom": 89}, "notes_on_the_results": {"notes": ["The relaxed crystal is itself among the listed phases, one built by analogy.", "No lower state came from starting with parallel spins."]}, "run_times": {"relaxation_and_ground_state": ["The learned potential PET-MAD, first guess at the structure, which DFT may not use (4 atoms): 14 s on 4 vCPUs (AMD EPYC).", "r²SCAN single point, 4 runs (4 atoms): from 4 s (500 k-points, light settings) to 7 s (128 k-points, spin-polarised) on 4 vCPUs (AMD EPYC), summing to 20 s.", "r²SCAN relaxation, 2 runs (4 atoms): 7 s (9×9×9 k-mesh, 4 steps) and 12 s (3,456 k-points, 3 steps) on 4 vCPUs (AMD EPYC).", "r²SCAN single point with band energies (4 atoms, 686 k-points, bands at 140 k-points): 7 s on 4 vCPUs (AMD EPYC).", "r²SCAN single point with density of states (4 atoms, 2,000 k-points): 7 s on 4 vCPUs (AMD EPYC).", "r²SCAN+SOC single point with density of states (4 atoms, 2,000 k-points): 9 s on 16 vCPUs (AMD EPYC).", "Together these used 6.9 vCPU-minutes."]}}